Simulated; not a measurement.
{"formula": "LiVPO4", "space_group": "Cmcm", "property": "relaxed structure and formation energy", "method": {"name": "r²SCAN+U (U = 1 eV on V)", "program": "dft", "known_error": "On oxides and halides with a U in our tests, it missed measured formation enthalpies by 0.03 eV per atom and volumes by 1% on average. Its competing phases and elements may have used any of our builds. Put on one zero, their energies agreed within 0.13 meV per atom in nine of ten, but about one magnetic run in fifty ended in another state."}, "notes": ["A learned potential took the relaxation's first steps, and DFT finished it. No distortion of lower symmetry was looked for, except any that an order of spins or orbitals brings, so the crystal may be unstable against one.", "The hull is built from a list of measured and predicted phases of these elements, in the same method. Most of those were relaxed by a learned potential and then loosely by DFT, which in a few left the potential's cell as it was.", "The energies of the metals with a U, and of O₂, F₂ and Cl₂, each have a shift that is fitted to measured formation enthalpies.", "A label such as O1 counts that element's sites, in the structure's order.", "The formation energy is relative to bcc Li, V's fitted energy, black P (measured enthalpies usually start from red P or else from white P, which lies higher) and O₂'s fitted energy.", "The relaxed crystal is itself among the listed phases, one from the Materials Project.", "Its gap is called direct or indirect in the zone of the magnetic cell, which is twice as large as the crystal's primitive cell and folds its bands.", "In our tests on oxides, the gap in r²SCAN with a U missed measured ones by 0.5 eV on average, and was about as often too wide as too narrow.", "r²SCAN+U can choose the wrong magnetic order, or give one to a crystal that really has none."], "structure": {"cell": {"a": 5.535, "b": 8.382, "c": 6.09}, "sites": [["Li", "4c", 0, 0.336, 0.25], ["V", "4a", 0, 0, 0], ["P", "4c", 0, 0.6469, 0.25], ["O", "8f", 0, 0.2512, 0.5435], ["O", "8g", 0.2231, 0.5317, 0.25]], "relaxed_in": "r²SCAN+U (U = 1 eV on V)", "before_relaxation": {"source": "a calculated one from the Alexandria database", "space_group": "Cmcm", "cell": {"a": 5.564, "b": 8.486, "c": 6.294}, "sites": [["Li", "4c", 0, 0.3344, 0.25], ["V", "4a", 0, 0, 0], ["P", "4c", 0, 0.6473, 0.25], ["O", "8f", 0, 0.2521, 0.5477], ["O", "8g", 0.2245, 0.5328, 0.25]]}}, "values": {"formation_energy_eV_per_atom": -2.551, "energy_above_hull_meV_per_atom": 0, "band_gap_eV": 3.37, "gap_is_direct": true, "least_direct_gap_eV": 3.37, "density_g_per_cm3": 3.59, "volume_Å3_per_atom": 10.09, "magnetic_order": "antiferromagnetic", "kind_of_order_is_decided_in_this_method": true, "net_moment_μB_per_formula_unit": 0.0, "dimensions_of_bonding": 3, "is_polar": false, "nearest_neighbours_Å": {"P–O": 1.52, "Li–O": 1.92, "V–O": 2.12}, "neighbours": {"Li": "4 O (2 at 1.92 and 2 at 2.05 Å) [LiO₄, with angles of 74, 107 and 137°]", "V": "6 O (2 at 2.12 and 4 at 2.18 Å) [VO₆ octahedron]", "P": "4 O (2 at 1.52 and 2 at 1.57 Å)", "O1": "1 P at 1.52 Å, 1 Li at 1.92 Å and 1 V at 2.12 Å", "O2": "1 P at 1.57 Å, 1 Li at 2.05 Å and 2 V at 2.18 Å"}, "shortest_distances_of_other_pairs_Å": {"V–V": 3.04, "Li–V": 3.2}, "lowest_mixture_of_other_formulas": [{"formula": "V2O(PO4)", "space_group": "I4_1/amd", "share_of_atoms": 0.508, "formation_energy_eV_per_atom": -2.524, "structure_is_from": "the Materials Project"}, {"formula": "Li3PO4", "space_group": "Pmn2_1", "share_of_atoms": 0.381, "formation_energy_eV_per_atom": -2.662, "structure_is_from": "the Materials Project"}, {"formula": "VPO4", "space_group": "Cmcm", "share_of_atoms": 0.095, "formation_energy_eV_per_atom": -2.574, "structure_is_from": "the Materials Project"}, {"formula": "P", "share_of_atoms": 0.016}], "energy_above_that_mixture_meV_per_atom": -9}, "notes_on_the_results": {"notes": ["Through its 4 O, Li shares an edge with 1 P, and corners with 6 V and 2 P. Through its 6 O, V shares edges with 2 V, and corners with 6 Li and 6 P. Through its 4 O, P shares an edge with 1 Li, and corners with 2 Li and 6 V.", "Another structure of this formula, one from the Materials Project in space group Pnma, lies 13 meV per atom above the crystal.", "Occupations of the d shells' natural orbitals, out of 1 for each spin, with U = 1 eV on V: V, majority 0.99 × 2, 0.97, 0.13, 0.12 and minority 0.11, 0.10, 0.04, 0.03 × 2."]}, "run_times": {"relaxation_and_ground_state": ["The learned potential PET-OMat, first guess at the structure, which DFT may not use (14 atoms): 10 s on 4 vCPUs (AMD EPYC).", "r²SCAN+U single point, 13 runs: from 6 s (14 atoms, 48 k-points, light settings) to 15 s (28 atoms, 24 k-points, spin-polarised, light settings) on 4 vCPUs (Intel Xeon), summing to 2.4 min.", "r²SCAN+U single point, 2 runs (spin-polarised): 7 s (14 atoms, 288 k-points) and 12 s (28 atoms, 140 k-points) on 16 vCPUs (AMD EPYC).", "r²SCAN+U relaxation, 2 runs (spin-polarised): 12 s (14 atoms, 60 k-points, 6 steps) and 14 s (28 atoms, 36 k-points, 8 steps) on 16 vCPUs.", "r²SCAN+U single point with band energies, 2 runs (28 atoms, 140 k-points, spin-polarised): 19 s (bands at 65 k-points) and 24 s (bands at 5 k-points) on 16 vCPUs.", "Together these used 34 vCPU-minutes."]}}